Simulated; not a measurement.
{"formula": "La2YRhO6", "space_group": "P2_1/c", "property": "large polarons", "method": {"name": "r²SCAN, by Fröhlich's model and Feynman's solution of it, from the band masses, the Born charges and the vibrations at Γ", "program": "dft", "known_error": "In our tests on six simple semiconductors and halides, the electrons' coupling lay within 20% of the value that follows from measurements in five (listed by Devreese, arXiv:cond-mat/0004497) and was half of it in CuCl (whose measured phonon we took from memory), and holes, edges of d or f bands and compounds of Pb, Bi or Po weren't tested."}, "notes": ["Masses are in electron masses, at the polar phonons' energy from each band edge, and α is the Fröhlich coupling. The model leaves out short-range forces, which can trap a carrier whatever its α.", "Here k is in the reciprocal vectors of the cell that is given.", "The remaining notes are on the crystal's structure and ground state.", "In our tests on compounds of Rh, Ir, Pd, Pt or Au with oxygen or a halogen, the gap in r²SCAN was typically 30 to 50% narrower than HSE06's, which may itself be too wide."], "structure": {"cell": {"a": 5.712, "b": 5.904, "c": 9.88, "beta": 124.25}, "sites": [["La", "4e", 0.2673, 0.0536, 0.7509], ["Y", "2a", 0, 0, 0], ["Rh", "2d", 0.5, 0, 0.5], ["O", "4e", 0.1536, 0.0382, 0.2612], ["O", "4e", 0.2649, 0.6949, 0.0554], ["O", "4e", 0.3678, 0.2098, 0.0563]], "relaxed_in": "r²SCAN", "starting_structure": "a calculated one from the Alexandria database"}, "values": {"electron_frohlich_coupling": 2.51, "electron_polaron_binding_meV": 143, "electron_polaron_mass_m_e": 2.1, "hole_frohlich_coupling": null, "hole_polaron_binding_meV": null, "hole_polaron_mass_m_e": null, "mean_longitudinal_polar_phonon_meV": 55}, "ground_state": {"method": "r²SCAN", "program": "dft", "energy_above_hull_meV_per_atom": 32, "magnetic_order": "none"}, "notes_on_the_results": {"notes": ["ε∞ is 5.26 and ε₀ is 21.8, and 1/ε∞ − 1/ε₀, as a mean over directions, is 0.144. The longitudinal polar modes that screen most lie between 23 and 78 meV. One mean stands for them only roughly.", "Electrons, at Γ: the conductivity mass is 1.2, and α uses ⟨√m⟩² = 1.2. Summed over the polar modes, α is 2.51, and with a mean phonon of 55 meV the length √(ħ/2mω) is 7.7 Å. The polaron is bound by 143 meV, and its mass is 2.1. With the band's anisotropy, the coupling adds to the polaron's mass, to first order, as α = 2.91 would in a round band. By direction and band, the masses run from about 0.63 to 3.1 or more, so one mass stands for them only roughly. Another valley at the zone-boundary point k = (0.5, 0.5, −0.5), 0.11 eV further from the gap, is left out.", "Holes, at the zone-boundary point k = (0.5, 0, 0): the conductivity mass is 2.7, and α uses ⟨√m⟩² = 2.2. Summed over the polar modes, α is 3.45, and with a mean phonon of 55 meV the length √(ħ/2mω) is 5.6 Å. The polaron is bound by 199 meV, and its mass is 5.8. So heavy a carrier, with so short a length, may really be a small polaron, which this model doesn't describe. None of these numbers for the holes counts as a value, since in r²SCAN another valley at a point near k = (0.42, 0.42, −0.36), or a flat stretch of the band, lies within 0.05 eV of their edge, and the model leaves that out.", "Each band within 0.12 eV of an edge is calculated out to 0.4 Å⁻¹ from it, and interpolated smoothly between the calculated directions. The conductivity mass is from the carriers' mean squared speed in those bands, by Boltzmann's weights. Their kT is set to two fifths of the phonons' energy, so that a parabolic band's current would be carried at that energy.", "For the coupling and the range of masses, a band is taken as a parabola in each direction, which understates α and the polaron's mass where it flattens further out. Where it doesn't reach the phonons' energy, the parabola is fitted where it comes nearest to that, and is rough. In the coupling, a split-off band counts by its Boltzmann factor at 300 K, or is left out if it's over 0.04 eV away and flat in some direction. A polaron's mass is the conductivity mass times the factor that Feynman's whole solution gives for the ellipsoid that best fits its band."]}, "run_times": {"this_property": ["r²SCAN DFPT Γ-point phonons, permittivity and Born charges with their ground state (20 atoms, 60 k-points, further k-points of its own for the field's response): 96 s on 16 vCPUs (Intel Xeon).", "r²SCAN single point with band energies, 4 runs (20 atoms, 36 k-points): from 4 s (bands at 35 k-points) to 17 s (bands at 105 k-points) on 16 vCPUs, summing to 41 s.", "r²SCAN single point with band energies, 3 runs (20 atoms, 36 k-points): from 21 s (bands at 7 k-points) to 29 s (bands at 20 k-points) on 4 vCPUs (Intel Xeon), summing to 78 s.", "r²SCAN single point with band energies (20 atoms, 36 k-points, bands at 169 k-points): 44 s on 4 vCPUs (Intel Xeon).", "Together these used 45 vCPU-minutes."]}}